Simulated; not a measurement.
{"formula": "Y2Co3Si", "space_group": "P6_3/mmc", "property": "Bader charges", "method": {"name": "r²SCAN, with Bader's analysis of the density", "program": "our DFT code", "known_error": "In our tests on over 100 crystals, our DFT code's and VASP's mean charges of an element differed by 0.01 e in the median, and by about 0.3 e at most, in perchlorates, where our DFT code's match a calculation with all the electrons."}, "notes": ["A Bader charge is not an oxidation state: in a salt it's usually smaller, and in an alloy it also counts how the atoms share the space.", "Our own script averages the atoms' charges, and gives any maximum of the density on a bond between two like atoms of a non-metal or metalloid to those atoms.", "Electrons between the atoms, as in an electride, count as an atom's unless the density has a maximum there.", "The remaining notes are on the crystal's structure and ground state.", "r²SCAN puts the magnetic metals Cr, Fe and Co too low in energy beside many of their compounds, so one that has been made can seem unstable, most of all where that element is among its competing phases.", "r²SCAN can give a metal moments that are too large, or that the real one lacks, and can choose the wrong order."], "caution": "The crystal's structure or ground state is in some doubt; see the notes after the results.", "values": {"mean_charges_e": {"Y": 1.5, "Co": -0.63, "Si": -1.1}, "mean_basin_volumes_Å3": {"Y": 14.5, "Co": 15.8, "Si": 19.6}}, "structure": {"cell": {"a": 5.124, "c": 8.433}, "sites": [["Y", "4f", "1/3", "2/3", 0.0675], ["Co", "6h", 0.8283, 0.6566, 0.25], ["Si", "2a", 0, 0, 0]], "relaxed_in": "r²SCAN", "starting_structure": "a calculated one from the Alexandria database"}, "ground_state": {"method": "r²SCAN", "program": "our DFT code", "energy_above_hull_meV_per_atom": 88, "magnetic_order": "ferromagnetic", "kind_of_order_is_decided_in_this_method": false}, "notes_on_the_results": {"notes": ["The remaining notes are on the crystal's structure and ground state.", "The magnetic order is undecided, since the lowest states are too close to rank with confidence."]}, "run_times": {"this_property": ["Our DFT code, r²SCAN single point with Bader charges (12 atoms, 600 k-points, spin-polarised): 23 s on 16 vCPUs (AMD EPYC)."]}}